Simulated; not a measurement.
{"formula": "NaF", "space_group": "Fm-3m", "property": "sound speeds, the Debye temperature, and rough estimates of the thermal conductivity", "method": {"name": "Christoffel's equation for sound, starting from the crystal as relaxed in RPBE", "program": "dft", "run_in": "RPBE", "by_quantity": ["Debye temperature, longitudinal speed of sound, transverse speed of sound: RPBE, from the elastic constants"], "in_general": "The elastic constants, from strained cells in the ground state's own method, give the speeds and the Debye temperature. Cahill's model gives the conductivity of a glass, and Slack's formula a rough one for the crystal, with no scattering calculated and the anharmonicity guessed from Poisson's ratio. In our test on 51 measured crystals, with r²SCAN's elastic constants, Slack's was typically off by a factor of 2.6, either way. The ground state's own program gives the stresses. Our own scripts fit the elastic constants to them, and apply the published formulas."}, "structure": {"cell": {"a": 4.819}, "sites": [["Na", "4a", 0, 0, 0], ["F", "4b", 0.5, 0.5, 0.5]], "relaxed_in": "RPBE", "starting_structure": "a measured one from the Crystallography Open Database"}, "values": {"longitudinal_sound_speed_of_a_polycrystal_in_km/s": 5.36, "shear_sound_speed_of_a_polycrystal_in_km/s": 3.2, "Debye_mean_of_the_sound_speeds_in_km/s": 3.55, "highest_sound_speed_in_any_direction_in_km/s": 5.37, "lowest_sound_speed_in_any_direction_in_km/s": 3.2, "acoustic_impedance_of_a_polycrystal_in_MRayl": 13.4, "Debye_temperature_from_the_elastic_constants_in_K": 438, "least_lattice_thermal_conductivity_at_300_K_by_Cahill's_model_in_W/(m_K)": 1.0, "lattice_thermal_conductivity_at_300_K_by_Slack's_formula_in_W/(m_K)": 15.3}, "notes_on_the_results": {"notes": ["Sound, from the elastic constants by the DFT code's RPBE: in a polycrystal 5.36 km/s lengthwise and 3.20 in shear, from a bulk modulus of 37.6 GPa, a shear modulus of 25.6 GPa and a density of 2.49 g/cm³. Its acoustic impedance is 13.4 MRayl.", "The three waves' speeds in km/s are 5.36, 3.21 and 3.21 along a. Over all directions they range from 3.20 to 5.37.", "Debye temperature: 438 K, from a mean speed of 3.55 km/s, which is over the single crystal's directions and weights the slowest waves most.", "Cahill's model gives 1.00 W/(m K) at 300 K for the conductivity that its lattice would have as a glass, which is roughly the least that it could have.", "Slack's formula gives 15 W/(m K) at 300 K, for 2 atoms in the primitive cell and a Grüneisen parameter of 1.38, which is only guessed from Poisson's ratio, 0.22. No scattering of phonons was calculated."]}, "run_times": {"this_calculation": ["RPBE relaxation in a fixed cell for the elastic constants, 2 runs (2 atoms, 9×9×9 k-mesh, 1 step): 1 s each on 4 vCPUs (Intel Xeon)."]}}